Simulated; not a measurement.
{"formula": "RbSrVS4", "space_group": "P2_1/m", "property": "refractive index and optical absorption", "method": {"name": "r²SCAN+rVV10 by independent particles, moved to HSE06's gap, without excitons, local fields, phonons or spin–orbit coupling", "program": "dft", "known_error": "In our tests on 54 crystals with direct gaps over 1.2 eV, it missed the refractive index measured below the gap by 3% on average, while Abbe numbers were about a quarter too high, and absorption near the edge was often only half the measured."}, "notes": ["The onsets share the error of HSE06's gap. We have no test on such crystals, and in our tests on other compounds of early transition metals HSE06 was usually wider than the measured gap, mostly an edge of absorption, by 0.4 to 1.0 eV.", "Coordinates of k are in the reciprocal axes of the conventional cell.", "The remaining notes are on the crystal's structure and ground state.", "The gap in r²SCAN+rVV10 is typically 20 to 30% too narrow, by our tests."], "structure": {"cell": {"a": 6.64, "b": 6.678, "c": 9.035, "beta": 108.5}, "sites": [["Rb", "2e", 0.2049, 0.25, 0.4258], ["Sr", "2e", 0.2699, 0.25, 0.9572], ["V", "2e", 0.6951, 0.25, 0.808], ["S", "2e", 0.8747, 0.25, 0.0518], ["S", "2e", 0.8971, 0.25, 0.6647], ["S", "4f", 0.5126, 0.0036, 0.2391]], "relaxed_in": "r²SCAN+rVV10", "starting_structure": "a calculated one from the Alexandria database"}, "values": {"refractive_index_at_long_wavelengths": 2.29, "electronic_permittivity": 5.26, "refractive_index_at_589_nm": 2.53, "refractive_index_at_589_nm_by_polarisation": {"at 32° from c": 2.44, "at 14° from a": 2.56, "along b": 2.59}, "birefringence_at_long_wavelengths": 0.086, "birefringence_at_589_nm": 0.153, "abbe_number": null, "onset_of_direct_absorption_at_1_per_μm_eV": 2.72, "onset_above_band_gap_eV": 0.31, "onset_of_direct_absorption_at_10_per_μm_eV": 2.81, "direct_absorption_at_589_nm_per_μm": 0, "efficiency_of_an_ideal_solar_cell_0.5_μm_thick_by_direct_absorption_percent": 8.0}, "ground_state": {"method": "r²SCAN+rVV10", "program": "dft", "energy_above_hull_meV_per_atom": 0, "magnetic_order": "none"}, "notes_on_the_results": {"notes": ["Every transition is moved up by 0.73 eV, which makes the least direct gap 2.46 eV, as in HSE06. The band gap in HSE06 is 2.42 eV, and without phonons nothing is absorbed between the two.", "The transition across r²SCAN+rVV10's least direct gap, at a point near k = (0.09, 0, −0.02), is forbidden or nearly so: its Kane energy 2|p|²/m is under 0.01 eV. The first transition at that point whose mean Kane energy is 1 eV or more lies 1.04 eV higher.", "Some polarisation reaches 1 per μm at 2.69 eV, and at 2.86 eV all of them do, a spread of 0.17 eV. The first polarisation lies along b and the last at 47° from a, 90° apart.", "Up to 9 eV, the mean ε₂, smoothed by 0.1 eV, has peaks of 5.3 at 3.3 eV, 6.6 at 4.4 eV and 5.3 at 5.3 eV.", "The mean index rises by 0.3085 from 656 to 486 nm, for an Abbe number of 5.0, which doesn't count, since the crystal absorbs at or near those wavelengths.", "Sunlight (AM1.5G) offers 7.3 mA/cm² above the band gap of 2.42 eV, of which a film 500 nm thick on a mirror, with no reflection at its front, absorbs 4.1. With only the radiative loss of a perfect absorber with that gap, a film's efficiency would be 8.0%."]}, "run_times": {"this_property": ["HSE06 single point with band energies (14 atoms, 24 k-points, bands at 6 k-points): 23 s on 16 vCPUs (Intel Xeon).", "r²SCAN+rVV10 single point with independent-particle optics (14 atoms, 54 k-points, 145 bands, k·p interpolation between the k-points): 58 s on 4 vCPUs (AMD EPYC).", "r²SCAN+rVV10 single point with independent-particle optics (14 atoms, 54 k-points, 1 k-point for the optics, 46 empty bands): 32 s on 4 vCPUs (AMD EPYC).", "Together these used 12 vCPU-minutes."]}}